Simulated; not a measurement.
{"formula": "Ba2Au5In3", "space_group": "P-4m2", "property": "optical response and colour of a metal", "method": {"name": "r²SCAN", "program": "dft", "known_error": "In our tests on 21 metals, its reflectance near 633 nm missed the measured one by 4 percentage points in the median, but by 19 to 28 in copper, TiN and AuAl₂, and in an earlier test by 38 in VN."}, "notes": ["The spectrum is that of independent particles, without local fields or spin–orbit coupling. The free electrons' damping isn't calculated, but taken as 0.1 eV. The transitions between bands are smeared by 0.1 eV, and their lifetimes, which would smooth peaks and dips, are left out.", "A reflectance is a flat surface's at normal incidence, and the colour is that of its mirror reflection in daylight. They and ε are means over polarisations. The film is free-standing and has that mean ε, and the sunlight is AM1.5G. The sphere is far smaller than the wavelength, and a value for a range is a mean over photon energy.", "r²SCAN puts the filled d bands of Au too high, so any transitions from them begin too low, in a true metal by some tenths of an eV.", "The lowest plasmon is taken as the first energy at which ε₁ rises through zero with an ε₂ under 2, or under 5 if that zero is sharp. The strongest peak of energy loss can lie far higher. Over 8 eV ε₁ often grazes zero, so the plasmon can be many eV wide, and another zero could have counted. Its energy hasn't been tested against measurement."], "structure": {"cell": {"a": 4.749, "c": 11.6}, "sites": [["Ba", "2g", 0, 0.5, 0.2209], ["Au", "1a", 0, 0, 0], ["Au", "1b", 0.5, 0.5, 0], ["Au", "1c", 0.5, 0.5, 0.5], ["Au", "2g", 0, 0.5, 0.8685], ["In", "1d", 0, 0, 0.5], ["In", "2g", 0, 0.5, 0.6369]], "relaxed_in": "r²SCAN", "starting_structure": "a calculated one from the Alexandria database"}, "values": {"unscreened_plasma_energy_of_free_electrons_eV": 4.23, "least_unscreened_plasma_energy_over_polarisations_eV": 2.32, "polarisation_of_plasmon_and_onset": "across c", "lowest_plasmon_eV": 8.66, "interband_onset_eV": null, "reflectance_percent": {"450 nm": 54, "550 nm": 58, "633 nm": 66, "650 nm": 66}, "permittivity_at_633_nm": {"ε1": -11, "ε2": 17}, "interband_ε2": {"0.5 eV": 35, "0.75 eV": 37, "1 eV": 39, "1.25 eV": 29, "1.5 eV": 25, "2 eV": 15, "3 eV": 7.2, "5 eV": 5.5}, "plasmonic_quality_−ε1/ε2_at_633_nm": 0.64, "colour_CIELAB": {"L*": 82, "a*": 3, "b*": 6, "C*": 6}, "sunlight_absorbed_by_an_opaque_piece_percent": 38, "daylight_through_a_10_nm_film_percent": 31, "width_of_hyperbolic_range_eV": 0.0, "absorption_of_a_small_sphere_in_water_um2_per_um3": {"400 to 700 nm": 25, "700 to 1350 nm": 5.0}, "mean_interband_ε2_from_800_to_2500_nm": 33}, "ground_state": {"method": "r²SCAN", "program": "dft", "energy_above_hull_meV_per_atom": 87, "magnetic_order": "none"}, "notes_on_the_results": {"notes": ["The free electrons' plasma energy is 4.23 eV (4.9 across c and 2.3 along c). The plasmon is given for light polarised across c, where the crystal conducts best. That polarisation's ε₁ first rises through zero at 1.46 eV, but with an ε₂ of 22 that is too damped to count as a plasmon. The lowest zero that is sharp, or has little loss, is the plasmon at 8.66 eV.", "For light polarised across c, the ε₂ of the transitions between bands is already over 1 at 0.3 eV, the lowest energy that is looked at, so no onset is given. A clear window, in which it stays under 1 just above the plasmon, is looked for only where the plasmon lies under 5 eV.", "The absorption of a small sphere of it in water has no strong, clear peak between 0.5 and 5 eV, but rises to 91 μm² per μm³ by 5 eV. The sphere's plasmon needs ε₁ near −3.5 and a small ε₂.", "From 0.3 eV, the lowest energy that is looked at, to 1.07 eV, ε₁ is negative for one polarisation and positive for another, and that is the widest of several such stretches. But to count as hyperbolic it has to be larger in size than ε₂ in both, and no such range is 0.05 eV wide. Within that stretch it comes nearest at 0.63 eV, where ε is −38 + 43i across c and 31 + 44i along c.", "The remaining notes are on the crystal's structure and ground state.", "Another structure of this formula, one from Alexandria in space group Ibam, lies 63 meV per atom below the crystal."]}, "run_times": {"this_property": ["r²SCAN single point with independent-particle optics (10 atoms, 256 k-points, 128-point k-mesh for the optics, 163 bands, k·p interpolation between the k-points): 3.5 min on 4 vCPUs (Intel Xeon)."]}}